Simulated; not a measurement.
{"formula": "Sc3NiSi2", "space_group": "Pnma", "property": "plasma frequency and Fermi velocity", "method": {"name": "r²SCAN", "program": "The DFT code and BoltzTraP2 26.3.1", "known_error": "In our tests on 28 metals, its plasma frequencies missed the measured ones by 13% in the median and were mostly too high, most of all in the magnets Fe and FeSn, at 1.7 and 2.6 times the measured."}, "notes": ["BoltzTraP2 interpolated the bands from 600 irreducible k-points. The sums over the Fermi surface are at 300 K, without spin–orbit coupling. The plasma frequency is Drude's, unscreened. All electrons are taken to have one mean free path λ, which isn't calculated. Correlations that make electrons heavier are left out."], "values": {"plasma_frequency_eV": 1.77, "rms_fermi_velocity_1e5_m_per_s": 2.11, "resistivity_times_mean_free_path_1e-16_ohm_m2": 35.7, "lowest_plasma_frequency_eV": 1.41, "highest_plasma_frequency_eV": 2.33, "resistivity_times_mean_free_path_along_best_axis_1e-16_ohm_m2": 20.4, "resistivity_times_mean_free_path_along_worst_axis_1e-16_ohm_m2": 59.1}, "structure": {"cell": {"a": 10.597, "b": 3.934, "c": 10.406}, "sites": [["Sc", "4c", 0.0563, 0.25, 0.1225], ["Sc", "4c", 0.2174, 0.25, 0.8032], ["Sc", "4c", 0.3798, 0.25, 0.0613], ["Ni", "4c", 0.1299, 0.25, 0.363], ["Si", "4c", 0.3049, 0.25, 0.4988], ["Si", "4c", 0.4799, 0.25, 0.812]], "relaxed_in": "r²SCAN", "starting_structure": "a calculated one from the Alexandria database"}, "ground_state": {"method": "r²SCAN", "program": "dft", "energy_above_hull_meV_per_atom": 28, "magnetic_order": "none"}, "notes_on_the_results": {"notes": ["The plasma frequency is 2.33 eV along b, 1.41 along a and 1.41 along c, with a root mean square of 1.77. On their own k-mesh, these sums have 0.49 states per eV and atom at the Fermi level.", "The resistivity times λ is 20.4 × 10⁻¹⁶ Ω m² along b, 55.2 along c and 59.1 along a, with a harmonic mean of 35.7."]}, "run_times": {"this_property": ["r²SCAN single point with band energies, 7 runs (24 atoms, 108 k-points): from 16 s (bands at 48 k-points) to 82 s (bands at 600 k-points) on 16 vCPUs (AMD EPYC), summing to 5.5 min.", "BoltzTraP2, band interpolation and Boltzmann transport, 4 runs (24 atoms): from 2 s (15 bands, 48 irreducible k-points) to 5 s (16 bands, 600 irreducible k-points) on 4 vCPUs (Intel Xeon), summing to 12 s.", "Together these used 88 vCPU-minutes."]}}